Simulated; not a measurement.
{"formula": "RuIr2", "space_group": "P-3m1", "property": "band gap", "method": {"name": "HSE06, without phonons or spin–orbit coupling", "program": "our DFT code", "known_error": "In our tests HSE06 closed several narrow gaps, of up to 0.3 eV, and an optical one of 0.75 eV. A zero can also be false where the real crystal has a lower symmetry."}, "structure": {"cell": {"a": 2.701, "c": 6.635}, "sites": [["Ru", "1a", 0, 0, 0], ["Ir", "2d", "1/3", "2/3", 0.328]], "relaxed_in": "r²SCAN", "starting_structure": "a calculated one from the Alexandria database"}, "values": {"band_gap_eV": 0.0, "band_gap_with_spin_orbit_eV": null}, "ground_state": {"method": "r²SCAN", "program": "our DFT code", "energy_above_hull_meV_per_atom": 23, "band_gap_eV": 0.0, "band_gap_with_spin_orbit_eV": 0.0, "magnetic_order": "none"}, "repeats": [{"of": "relaxation and ground state", "report": ["Where the record gives no value, any figure that this repeat has for it isn't a value either.", "VASP relaxed RuIr₂ again in r²SCAN, from our DFT code's structure but with its own starting spins, with VASP's own PAW files and energies of the elements. Our DFT code's values are in brackets.", "It has space group P-3m1, with a = 2.701 Å (2.701 Å), c = 6.632 Å (6.635 Å).", "Formation energy: −0.023 eV per atom (−0.022).", "Volume: 13.97 Å³ per atom (13.97).", "Gap in HSE06: 0.00 eV (0.00).", "Gap in r²SCAN: 0.00 eV (0.00)."], "run_times": {"this_calculation": ["The learned potential PET-OMat, finite-difference Hessian to precondition DFT's relaxation, 3 runs (3 atoms): 6 to 7 s each on 4 vCPUs, summing to 20 s.", "Our DFT code, HSE06 single point with band energies (3 atoms, 81 k-points, bands at 3 k-points): 6 s on 16 vCPUs (AMD EPYC)."]}}], "notes_on_the_results": {"notes": ["HSE06 with spin–orbit coupling wasn't run, since so plain a metal would have no gap with it either."]}, "run_times": {"this_property": ["Our DFT code, HSE06 single point with band energies (3 atoms, 400 k-points, bands at 7 k-points): 7 s on 16 vCPUs (AMD EPYC)."]}}